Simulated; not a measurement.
{"formula": "W4SiB", "space_group": "P4/mcc", "property": "optical response and colour of a metal", "method": {"name": "r²SCAN", "program": "dft", "known_error": "In our tests on 21 metals, its reflectance near 633 nm missed the measured one by 4 percentage points in the median, but by 19 to 28 in copper, TiN and AuAl₂, and in an earlier test by 38 in VN."}, "notes": ["The spectrum is that of independent particles, without local fields or spin–orbit coupling. The free electrons' damping isn't calculated, but taken as 0.1 eV. The transitions between bands are smeared by 0.1 eV, and their lifetimes, which would smooth peaks and dips, are left out.", "A reflectance is a flat surface's at normal incidence, and the colour is that of its mirror reflection in daylight. They and ε are means over polarisations. The film is free-standing and has that mean ε, and the sunlight is AM1.5G. The sphere is far smaller than the wavelength, and a value for a range is a mean over photon energy.", "The lowest plasmon is taken as the first energy at which ε₁ rises through zero with an ε₂ under 2, or under 5 if that zero is sharp."], "values": {"unscreened_plasma_energy_of_free_electrons_eV": 5.28, "least_unscreened_plasma_energy_over_polarisations_eV": 4.32, "polarisation_of_plasmon_and_onset": "along c", "lowest_plasmon_eV": null, "interband_onset_eV": null, "reflectance_percent": {"450 nm": 52, "550 nm": 54, "633 nm": 52, "650 nm": 52}, "permittivity_at_633_nm": {"ε1": 4.5, "ε2": 23}, "interband_ε2": {"0.5 eV": 106, "0.75 eV": 47, "1 eV": 28, "1.25 eV": 23, "1.5 eV": 23, "2 eV": 23, "3 eV": 15, "5 eV": 14}, "colour_CIELAB": {"L*": 78, "a*": -2, "b*": 1, "C*": 3}, "sunlight_absorbed_by_an_opaque_piece_percent": 39, "daylight_through_a_10_nm_film_percent": 19, "width_of_hyperbolic_range_eV": 0.0, "absorption_of_a_small_sphere_in_water_um2_per_um3": {"400 to 700 nm": 12, "700 to 1350 nm": 5.5}, "mean_interband_ε2_from_800_to_2500_nm": 39}, "structure": {"cell": {"a": 5.75, "c": 4.835}, "sites": [["W", "8m", 0.1782, 0.3464, 0], ["Si", "2a", 0, 0, 0.25], ["B", "2c", 0.5, 0.5, 0.25]], "relaxed_in": "r²SCAN", "starting_structure": "a calculated one from the Alexandria database"}, "ground_state": {"method": "r²SCAN", "program": "dft", "energy_above_hull_meV_per_atom": 40, "magnetic_order": "none"}, "notes_on_the_results": {"notes": ["The free electrons' plasma energy is 5.28 eV (4.3 across c and 6.8 along c). The plasmon is given for light polarised along c, where the crystal conducts best. That polarisation's ε₁ first rises through zero at 1.77 eV, but with an ε₂ of 13 that is too damped to count as a plasmon. That polarisation has no plasmon up to 24 eV.", "For light polarised along c, the ε₂ of the transitions between bands is already over 1 at 0.3 eV, the lowest energy that is looked at, so no onset is given.", "At 633 nm, depending on the polarisation, it reflects 55% across c and 47% along c, a contrast of 8 points.", "The absorption of a small sphere of it in water has no strong, clear peak between 0.5 and 5 eV, but rises to 36 μm² per μm³ by 5 eV. The sphere's plasmon needs ε₁ near −3.5 and a small ε₂.", "From 3.82 eV to 4.57 eV, ε₁ is negative for one polarisation and positive for another, and that is the widest of several such stretches. But to count as hyperbolic it has to be larger in size than ε₂ in both, and no such range is 0.05 eV wide. Within that stretch it comes nearest at 4.36 eV, where ε is −0.49 + 13i across c and 4.0 + 14i along c."]}, "run_times": {"this_property": ["r²SCAN single point with independent-particle optics (12 atoms, 360 k-points, 180-point k-mesh for the optics, 157 bands, k·p interpolation between the k-points): 1.9 min on 4 vCPUs (AMD EPYC)."]}}